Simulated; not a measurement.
{"formula": "Li2ScNpS4", "space_group": "P2/m", "property": "relaxed structure and formation energy", "method": {"name": "r²SCAN", "program": "dft", "known_error": "On compounds of Pa to Cm in our tests, with or without rVV10, it missed over 50 measured formation enthalpies by 0.07 to 0.08 eV per atom and 147 volumes by 2.2% on average."}, "notes": ["A learned potential took the relaxation's first steps, and DFT finished it. No distortion of lower symmetry was looked for, except any that an order of spins or orbitals brings, so the crystal may be unstable against one.", "The values with spin–orbit coupling rest on a further run, with no atom moved and the spins started along c. All the others leave it out. With Pa to Cm we haven't tested the coupling's effect on the formation energy against measurement, and it can differ much between functionals and between programs.", "The hull is built from a list of measured and predicted phases of these elements, in the same method. Most of those were relaxed by a learned potential and then loosely by DFT, which in a few left the potential's cell as it was.", "In our tests the cohesive energies of 22 transition metals missed by 0.4 eV per atom on average, and a compound carries its elements' errors in proportion.", "In our tests the cohesive energies of Th to Cm missed by up to 1 eV per atom.", "A label such as Li1 counts that element's sites, in the structure's order.", "The formation energy is relative to bcc Li, hcp Sc (ferromagnetic in r²SCAN, unlike the real metal; the moments lower that metal by about 40 meV per Sc atom), α-Np and orthorhombic S₈.", "Our list of phases has no other structure of this formula, so none was compared.", "A partly filled 5f shell has several states in r²SCAN, and a calculation can end in one that is up to 0.1 eV per atom above the lowest, with another gap and another ranking of the magnetic orders.", "The moments on neptunium are the spins alone, without the orbital moment, which opposes the spin and is usually as large or larger. The real moments on neptunium, and their order, may be quite different, or they may vanish.", "Neptunium has no stable isotope, so this crystal is radioactive.", "r²SCAN can give a metal moments that are too large, or that the real one lacks, and can choose the wrong order."], "caution": "Some of these results are doubtful; see the notes after them.", "values": {"formation_energy_eV_per_atom": -1.935, "energy_above_hull_meV_per_atom": 42, "cohesive_energy_eV_per_atom": 4.85, "band_gap_eV": 0.0, "states_at_fermi_level_per_eV_per_atom": 0.03, "unenhanced_sommerfeld_coefficient_mJ_per_K2_per_mol_of_atoms": 0.06, "density_g_per_cm3": 4.44, "volume_Å3_per_atom": 19.81, "magnetic_order": "ferromagnetic", "kind_of_order_is_decided_in_this_method": false, "net_moment_μB_per_formula_unit": 4.0, "formation_energy_with_spin_orbit_eV_per_atom": -1.916, "band_gap_with_spin_orbit_eV": 0.0, "states_at_fermi_level_with_spin_orbit_per_eV_per_atom": 0.03, "dimensions_of_bonding": 3, "is_polar": false, "nearest_neighbours_Å": {"Sc–S": 2.61, "Li–S": 2.65, "Np–S": 2.76}, "neighbours": {"Li1": "6 S (4 at 2.65 and 2 at 2.66 Å) [LiS₆ octahedron, angles 87 to 93°]", "Li2": "6 S (4 at 2.77 and 2 at 2.81 Å) [LiS₆ octahedron, angles 87 to 93°]", "Sc": "6 S (2 at 2.61 and 4 at 2.64 Å) [ScS₆ octahedron, angles 86 to 94°]", "Np": "6 S (4 at 2.76 and 2 at 2.77 Å) [NpS₆ octahedron, angles 86 to 94°]", "S1": "2 Sc at 2.64 Å, 3 Li (1 at 2.66 and 2 at 2.77 Å) and 1 Np at 2.77 Å", "S2": "1 Sc at 2.61 Å, 3 Li (2 at 2.65 and 1 at 2.81 Å) and 2 Np at 2.76 Å"}, "shortest_distances_of_other_pairs_Å": {"Li–Sc": 3.8, "Li–Np": 3.8, "Li–Li": 3.85, "Sc–Sc": 3.85, "Np–Np": 3.85, "Sc–Np": 3.86}, "lowest_mixture_of_other_formulas": [{"formula": "LiScS2", "space_group": "R-3m", "share_of_atoms": 0.5, "formation_energy_eV_per_atom": -2.023, "structure_is_from": "the Materials Project"}, {"formula": "Np2S3", "space_group": "Pnma", "share_of_atoms": 0.312, "formation_energy_eV_per_atom": -2.181, "structure_is_from": "the Materials Project"}, {"formula": "Li2S", "space_group": "Fm-3m", "share_of_atoms": 0.188, "formation_energy_eV_per_atom": -1.511, "structure_is_from": "the Materials Project"}], "energy_above_that_mixture_meV_per_atom": 42}, "structure": {"cell": {"a": 6.542, "b": 3.85, "c": 6.697, "beta": 110.02}, "sites": [["Li", "1a", 0, 0, 0], ["Li", "1f", 0, 0.5, 0.5], ["Sc", "1e", 0.5, 0.5, 0], ["Np", "1g", 0.5, 0, 0.5], ["S", "2m", 0.2569, 0, 0.7667], ["S", "2n", 0.2487, 0.5, 0.2305]], "relaxed_in": "r²SCAN", "before_relaxation": {"source": "a calculated one from the Alexandria database", "space_group": "P2/m", "cell": {"a": 6.525, "b": 3.814, "c": 6.594, "beta": 109.78}, "sites": [["Li", "1a", 0, 0, 0], ["Li", "1f", 0, 0.5, 0.5], ["Sc", "1e", 0.5, 0.5, 0], ["Np", "1g", 0.5, 0, 0.5], ["S", "2m", 0.2558, 0, 0.7626], ["S", "2n", 0.2493, 0.5, 0.238]]}}, "notes_on_the_results": {"notes": ["The states at the Fermi level are averaged over about 0.1 eV. Its bands overlap so little that this average may be what gives it most of them, so they and the Sommerfeld coefficient are only rough.", "Through its 6 S, Li1 shares edges with 6 Li, 4 Sc and 2 Np, and corners with 6 Np. Through its 6 S, Li2 shares edges with 6 Li, 2 Sc and 4 Np, and corners with 6 Sc. Through its 6 S, Sc shares edges with 6 Li, 2 Sc and 4 Np, and corners with 6 Li. Through its 6 S, Np shares edges with 6 Li, 4 Sc and 2 Np, and corners with 6 Li.", "The magnetic order is undecided, since the lowest states are too close to rank with confidence.", "Any gap is under 0.05 eV, as the valence and conduction bands touch or nearly do. r²SCAN puts the filled 5f levels of neptunium too high and the empty ones too low, which can close a gap, and then makes its magnetic order unreliable.", "With spin–orbit coupling it has no gap, as the valence and conduction bands, of both spins together, overlap by at least 0.18 eV. Without it there is none, as they overlap by at least 0.02 eV. The two overlaps come from different k-points, so a change in them needn't all be the coupling's.", "Its bands, in r²SCAN, touch or overlap only slightly, and that functional can close a real gap."]}, "run_times": {"relaxation_and_ground_state": ["The learned potential PET-OMat, first guess at the structure, which DFT may not use (8 atoms): 8 s on 4 vCPUs (Intel Xeon).", "r²SCAN single point, 2 runs (8 atoms, spin-polarised): 54 s (54 k-points) and 96 s (224 k-points, light settings) on 4 vCPUs (Intel Xeon).", "r²SCAN single point, 15 runs (spin-polarised): from 15 s (32 atoms, 60 k-points, light settings) to 2.4 min (16 atoms, 320 k-points) on 16 vCPUs, summing to 9.0 min.", "r²SCAN relaxation, with its SCF unconverged (8 atoms, 250 k-points, spin-polarised): 32 s on 16 vCPUs (AMD EPYC).", "r²SCAN relaxation, 4 runs (spin-polarised): from 2.5 min (8 atoms, 588 k-points, 5 steps) to 7.3 min (8 atoms, 250 k-points, 6 steps) on 16 vCPUs (Intel Xeon), summing to 22 min.", "r²SCAN single point with band energies, 4 runs (8 atoms, 640 k-points, spin-polarised): from 25 s (bands at 23 k-points) to 86 s (bands at 394 k-points) on 16 vCPUs, summing to 3.8 min.", "r²SCAN single point with density of states (8 atoms, 128 k-points, 1,024-point k-mesh for the density of states, spin-polarised): 32 s on 16 vCPUs (Intel Xeon).", "r²SCAN+SOC single point with density of states (8 atoms, 128 k-points, 1,024-point k-mesh for the density of states): 3.5 min on 16 vCPUs (Intel Xeon).", "r²SCAN+SOC single point with band energies (8 atoms, 128 k-points, bands at 17 k-points): 40 s on 16 vCPUs (AMD EPYC).", "Together these used 11 vCPU-hours."]}}